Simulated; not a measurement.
{"material": "amorphous Sr₀.₇Sc₀.₃O₁.₁₅ on 4H-SiC", "family": "amorphous insulators on GaN and silicon carbide", "design": {"channel": "4H-SiC", "host": "Sr", "guest": "Sc", "share": 0.3, "nitrogen": 0}, "what": "one periodic stack of amorphous Sr₀.₇Sc₀.₃O₁.₁₅ and 4H-SiC(0001), with two interfaces", "formula": "Sc14Sr32C120H24O65Si120", "method": "Quenched from the melt with the learned potential PET-MAD, and partly relaxed in r²SCAN with the channel's inner planes held. The barriers use this stack's line-up, HSE06 edges for the channel, and dielectric-dependent PBE0 edges for the vibrating glass. The channel is two mirrored halves, whose backs are capped with hydrogen and face each other across a gap.", "check_against_measurements": {"summary": "Barriers for holes were compared with 18 photoemission values from three groups, mostly of simple oxides on GaN. A change of insulator within one group's values was 0.63 eV off, against 1.03 eV for predicting no change, but among the metal oxides alone it was hardly better than predicting no change. Barriers for electrons failed the same check (1.6 eV off, no better than no change), and oxynitrides, the interface's own dipole and the other properties are unchecked.", "properties": {"barrier for holes": {"bar": "missed, with an error in a change of 0.63 eV, where 0.5 was allowed and predicting no change gives 1.03", "least_change_taken_as_resolved": "0.65 eV"}}, "failed": {"barrier for electrons": "an error in a change of 1.63 eV, against a bar of 0.50 and 1.60 for predicting no change"}}, "known_limit": "Against 12 measured cases on GaN and SiC, ten of this method's conduction edges were within about 0.8 eV, as often high as low. MgO's was about 3 eV too low, and that of an oxide of Al and Ti 1.5 eV too high. So a change in the barrier for electrons between insulators was no better than predicting none.", "caveats": ["By our own rule, a cell is partly crystallised if its cations' strongest Bragg peak is over half a perfect crystal's. Glassy ones have 0.15 to 0.4 of it, and some lie between.", "The hybrid's gaps of these glasses can miss those of real films by about 2 eV either way. Silica's is 9.9 eV against a measured 8.9 (Afanas'ev and Stesmans, 2000), and MgO's barriers on GaN are 2.3 eV for holes and 0.1 for electrons, against a measured 1.2 and 2.8 (Supardan and colleagues, 2019)."], "quench_ps": 13.8, "partly_crystallised": false, "strongest_bragg_peak_of_the_cations": 0.27, "barriers_ev": {"electrons": 0.67, "holes": 0.998}, "r2scan_gap_at_one_k_point_ev": 1.443, "largest_force_left_ev_angstrom": 0.095, "structure_from_learned_potential": {"lattice_angstrom": [[9.228, 5.328, 0.0], [-9.228, 5.328, 0.0], [0.0, 0.0, 48.931]], "sites_fractional": [["Si", 0.9987, 0.5028, 0.552], ["Si", 0.1702, 0.8466, 0.5609], ["Si", 0.0014, 0.0027, 0.5499], ["Si", 0.1674, 0.336, 0.5628], ["Si", 0.3249, 0.6655, 0.5622], ["Si", 0.3369, 0.1714, 0.5612], ["Si", 0.4986, 0.5024, 0.5627], ["Si", 0.6658, 0.8322, 0.562], ["Si", 0.499, 0.9995, 0.5626], ["Si", 0.6655, 0.3336, 0.5618], ["Si", 0.8362, 0.6708, 0.5619], ["Si", 0.8346, 0.1707, 0.5607], ["C", 0.1645, 0.6732, 0.5474], ["C", 0.3366, 0.0053, 0.5474], ["C", 0.1687, 0.1715, 0.5473], ["C", 0.3312, 0.5011, 0.5486], ["C", 0.4974, 0.8312, 0.5488], ["C", 0.5011, 0.3377, 0.548], ["C", 0.6677, 0.6672, 0.5486], ["C", 0.8321, 0.0016, 0.5471], ["C", 0.6668, 0.1671, 0.548], ["C", 0.8314, 0.5023, 0.5472], ["C", 1.0, 0.8344, 0.5464], ["C", 0.0025, 0.3363, 0.5475], ["Si", 0.1677, 0.6688, 0.5081], ["Si", 0.3349, 0.0014, 0.5091], ["Si", 0.1687, 0.1689, 0.508], ["Si", 0.3336, 0.5005, 0.5097], ["Si", 0.4993, 0.8324, 0.5098], ["Si", 0.5003, 0.334, 0.5094], ["Si", 0.6659, 0.6661, 0.5096], ["Si", 0.8312, 0.9996, 0.5079], ["Si", 0.6657, 0.1663, 0.5094], ["Si", 0.8316, 0.5, 0.5081], ["Si", 0.9998, 0.8324, 0.5077], ["Si", 0.0007, 0.3334, 0.5082], ["C", 0.1667, 0.5, 0.4958], ["C", 0.3333, 0.8333, 0.4958], ["C", 0.1667, 1.0, 0.4958], ["C", 0.3333, 0.3333, 0.4958], ["C", 0.5, 0.6667, 0.4958], ["C", 0.5, 0.1667, 0.4958], ["C", 0.6667, 0.5, 0.4958], ["C", 0.8333, 0.8333, 0.4958], ["C", 0.6667, 1.0, 0.4958], ["C", 0.8333, 0.3333, 0.4958], ["C", 0.0, 0.6667, 0.4958], ["C", 0.0, 0.1667, 0.4958], ["Si", 0.1667, 0.5, 0.4571], ["Si", 0.3333, 0.8333, 0.4571], ["Si", 0.1667, 1.0, 0.4571], ["Si", 0.3333, 0.3333, 0.4571], ["Si", 0.5, 0.6667, 0.4571], ["Si", 0.5, 0.1667, 0.4571], ["Si", 0.6667, 0.5, 0.4571], ["Si", 0.8333, 0.8333, 0.4571], ["Si", 0.6667, 1.0, 0.4571], ["Si", 0.8333, 0.3333, 0.4571], ["Si", 0.0, 0.6667, 0.4571], ["Si", 0.0, 0.1667, 0.4571], ["C", 0.1667, 0.6667, 0.4443], ["C", 0.3333, 0.0, 0.4443], ["C", 0.1667, 0.1667, 0.4443], ["C", 0.3333, 0.5, 0.4443], ["C", 0.5, 0.8333, 0.4443], ["C", 0.5, 0.3333, 0.4443], ["C", 0.6667, 0.6667, 0.4443], ["C", 0.8333, 0.0, 0.4443], ["C", 0.6667, 0.1667, 0.4443], ["C", 0.8333, 0.5, 0.4443], ["C", 0.0, 0.8333, 0.4443], ["C", 0.0, 0.3333, 0.4443], ["Si", 0.1667, 0.6667, 0.4057], ["Si", 0.3333, 0.0, 0.4057], ["Si", 0.1667, 0.1667, 0.4057], ["Si", 0.3333, 0.5, 0.4057], ["Si", 0.5, 0.8333, 0.4057], ["Si", 0.5, 0.3333, 0.4057], ["Si", 0.6667, 0.6667, 0.4057], ["Si", 0.8333, 0.0, 0.4057], ["Si", 0.6667, 0.1667, 0.4057], ["Si", 0.8333, 0.5, 0.4057], ["Si", 0.0, 0.8333, 0.4057], ["Si", 0.0, 0.3333, 0.4057], ["C", 1.0, 0.5, 0.3929], ["C", 0.1667, 0.8333, 0.3929], ["C", 0.0, 0.0, 0.3929], ["C", 0.1667, 0.3333, 0.3929], ["C", 0.3333, 0.6667, 0.3929], ["C", 0.3333, 0.1667, 0.3929], ["C", 0.5, 0.5, 0.3929], ["C", 0.6667, 0.8333, 0.3929], ["C", 0.5, 1.0, 0.3929], ["C", 0.6667, 0.3333, 0.3929], ["C", 0.8333, 0.6667, 0.3929], ["C", 0.8333, 0.1667, 0.3929], ["Si", 1.0, 0.5, 0.3542], ["Si", 0.1667, 0.8333, 0.3542], ["Si", 0.0, 0.0, 0.3542], ["Si", 0.1667, 0.3333, 0.3542], ["Si", 0.3333, 0.6667, 0.3542], ["Si", 0.3333, 0.1667, 0.3542], ["Si", 0.5, 0.5, 0.3542], ["Si", 0.6667, 0.8333, 0.3542], ["Si", 0.5, 1.0, 0.3542], ["Si", 0.6667, 0.3333, 0.3542], ["Si", 0.8333, 0.6667, 0.3542], ["Si", 0.8333, 0.1667, 0.3542], ["C", 0.1667, 0.6667, 0.3413], ["C", 0.3333, 0.0, 0.3413], ["C", 0.1667, 0.1667, 0.3413], ["C", 0.3333, 0.5, 0.3413], ["C", 0.5, 0.8333, 0.3413], ["C", 0.5, 0.3333, 0.3413], ["C", 0.6667, 0.6667, 0.3413], ["C", 0.8333, 0.0, 0.3413], ["C", 0.6667, 0.1667, 0.3413], ["C", 0.8333, 0.5, 0.3413], ["C", 0.0, 0.8333, 0.3413], ["C", 0.0, 0.3333, 0.3413], ["H", 0.1667, 0.6667, 0.3195], ["H", 0.3333, 0.0, 0.3195], ["H", 0.1667, 0.1667, 0.3195], ["H", 0.3333, 0.5, 0.3195], ["H", 0.5, 0.8333, 0.3195], ["H", 0.5, 0.3333, 0.3195], ["H", 0.6667, 0.6667, 0.3195], ["H", 0.8333, 0.0, 0.3195], ["H", 0.6667, 0.1667, 0.3195], ["H", 0.8333, 0.5, 0.3195], ["H", 0.0, 0.8333, 0.3195], ["H", 0.0, 0.3333, 0.3195], ["Si", 0.0042, 0.498, 0.9987], ["Si", 0.1663, 0.8371, 0.999], ["Si", 0.9952, 0.9988, 0.997], ["Si", 0.167, 0.3297, 0.9996], ["Si", 0.3321, 0.6663, 0.0093], ["Si", 0.3368, 0.1706, 0.9985], ["Si", 0.5089, 0.5081, 0.9989], ["Si", 0.6578, 0.8333, 0.9985], ["Si", 0.4942, 0.0023, 0.9989], ["Si", 0.6673, 0.3356, 0.008], ["Si", 0.8342, 0.6694, 0.9985], ["Si", 0.8286, 0.1691, 0.9974], ["C", 0.1645, 0.6673, 0.0131], ["C", 0.3318, 0.0029, 0.0127], ["C", 0.1663, 0.1644, 0.012], ["C", 0.3358, 0.4994, 0.0126], ["C", 0.4966, 0.837, 0.0138], ["C", 0.5011, 0.3383, 0.0132], ["C", 0.669, 0.6717, 0.0126], ["C", 0.8286, 0.0014, 0.0109], ["C", 0.6634, 0.166, 0.013], ["C", 0.8373, 0.5019, 0.0122], ["C", 0.9991, 0.8345, 0.0121], ["C", 0.9999, 0.3316, 0.0121], ["Si", 0.1656, 0.667, 0.0522], ["Si", 0.3324, 0.0006, 0.051], ["Si", 0.1655, 0.1648, 0.0507], ["Si", 0.3339, 0.499, 0.0521], ["Si", 0.5003, 0.835, 0.0524], ["Si", 0.4994, 0.334, 0.0521], ["Si", 0.6679, 0.6684, 0.051], ["Si", 0.8334, 0.0004, 0.0502], ["Si", 0.6661, 0.1657, 0.052], ["Si", 0.8348, 0.5011, 0.0518], ["Si", 0.9998, 0.8347, 0.0507], ["Si", 0.9996, 0.332, 0.0508], ["C", 0.1667, 0.5, 0.0642], ["C", 0.3333, 0.8333, 0.0642], ["C", 0.1667, 1.0, 0.0642], ["C", 0.3333, 0.3333, 0.0642], ["C", 0.5, 0.6667, 0.0642], ["C", 0.5, 0.1667, 0.0642], ["C", 0.6667, 0.5, 0.0642], ["C", 0.8333, 0.8333, 0.0642], ["C", 0.6667, 1.0, 0.0642], ["C", 0.8333, 0.3333, 0.0642], ["C", 0.0, 0.6667, 0.0642], ["C", 0.0, 0.1667, 0.0642], ["Si", 0.1667, 0.5, 0.1029], ["Si", 0.3333, 0.8333, 0.1029], ["Si", 0.1667, 1.0, 0.1029], ["Si", 0.3333, 0.3333, 0.1029], ["Si", 0.5, 0.6667, 0.1029], ["Si", 0.5, 0.1667, 0.1029], ["Si", 0.6667, 0.5, 0.1029], ["Si", 0.8333, 0.8333, 0.1029], ["Si", 0.6667, 1.0, 0.1029], ["Si", 0.8333, 0.3333, 0.1029], ["Si", 0.0, 0.6667, 0.1029], ["Si", 0.0, 0.1667, 0.1029], ["C", 0.1667, 0.6667, 0.1158], ["C", 0.3333, 0.0, 0.1158], ["C", 0.1667, 0.1667, 0.1158], ["C", 0.3333, 0.5, 0.1158], ["C", 0.5, 0.8333, 0.1158], ["C", 0.5, 0.3333, 0.1158], ["C", 0.6667, 0.6667, 0.1158], ["C", 0.8333, 0.0, 0.1158], ["C", 0.6667, 0.1667, 0.1158], ["C", 0.8333, 0.5, 0.1158], ["C", 0.0, 0.8333, 0.1158], ["C", 0.0, 0.3333, 0.1158], ["Si", 0.1667, 0.6667, 0.1544], ["Si", 0.3333, 0.0, 0.1544], ["Si", 0.1667, 0.1667, 0.1544], ["Si", 0.3333, 0.5, 0.1544], ["Si", 0.5, 0.8333, 0.1544], ["Si", 0.5, 0.3333, 0.1544], ["Si", 0.6667, 0.6667, 0.1544], ["Si", 0.8333, 0.0, 0.1544], ["Si", 0.6667, 0.1667, 0.1544], ["Si", 0.8333, 0.5, 0.1544], ["Si", 0.0, 0.8333, 0.1544], ["Si", 0.0, 0.3333, 0.1544], ["C", 1.0, 0.5, 0.1671], ["C", 0.1667, 0.8333, 0.1671], ["C", 0.0, 0.0, 0.1671], ["C", 0.1667, 0.3333, 0.1671], ["C", 0.3333, 0.6667, 0.1671], ["C", 0.3333, 0.1667, 0.1671], ["C", 0.5, 0.5, 0.1671], ["C", 0.6667, 0.8333, 0.1671], ["C", 0.5, 1.0, 0.1671], ["C", 0.6667, 0.3333, 0.1671], ["C", 0.8333, 0.6667, 0.1671], ["C", 0.8333, 0.1667, 0.1671], ["Si", 1.0, 0.5, 0.2058], ["Si", 0.1667, 0.8333, 0.2058], ["Si", 0.0, 0.0, 0.2058], ["Si", 0.1667, 0.3333, 0.2058], ["Si", 0.3333, 0.6667, 0.2058], ["Si", 0.3333, 0.1667, 0.2058], ["Si", 0.5, 0.5, 0.2058], ["Si", 0.6667, 0.8333, 0.2058], ["Si", 0.5, 1.0, 0.2058], ["Si", 0.6667, 0.3333, 0.2058], ["Si", 0.8333, 0.6667, 0.2058], ["Si", 0.8333, 0.1667, 0.2058], ["C", 0.1667, 0.6667, 0.2187], ["C", 0.3333, 0.0, 0.2187], ["C", 0.1667, 0.1667, 0.2187], ["C", 0.3333, 0.5, 0.2187], ["C", 0.5, 0.8333, 0.2187], ["C", 0.5, 0.3333, 0.2187], ["C", 0.6667, 0.6667, 0.2187], ["C", 0.8333, 0.0, 0.2187], ["C", 0.6667, 0.1667, 0.2187], ["C", 0.8333, 0.5, 0.2187], ["C", 0.0, 0.8333, 0.2187], ["C", 0.0, 0.3333, 0.2187], ["H", 0.1667, 0.6667, 0.2406], ["H", 0.3333, 0.0, 0.2406], ["H", 0.1667, 0.1667, 0.2406], ["H", 0.3333, 0.5, 0.2406], ["H", 0.5, 0.8333, 0.2406], ["H", 0.5, 0.3333, 0.2406], ["H", 0.6667, 0.6667, 0.2406], ["H", 0.8333, 0.0, 0.2406], ["H", 0.6667, 0.1667, 0.2406], ["H", 0.8333, 0.5, 0.2406], ["H", 0.0, 0.8333, 0.2406], ["H", 0.0, 0.3333, 0.2406], ["O", 0.2886, 0.6557, 0.5945], ["Sr", 0.5243, 0.7187, 0.7593], ["O", 0.8568, 0.1721, 0.593], ["Sr", 0.3059, 0.5923, 0.7004], ["O", 0.0812, 0.8642, 0.7254], ["Sc", 0.3285, 0.3271, 0.6227], ["O", 0.5197, 0.8153, 0.8391], ["O", 0.3229, 0.4843, 0.6513], ["O", 0.8116, 0.1867, 0.9651], ["O", 0.161, 0.058, 0.8672], ["O", 0.495, 0.9971, 0.5953], ["O", 0.745, 0.7436, 0.671], ["Sr", 0.438, 0.8581, 0.8799], ["O", 0.5698, 0.6413, 0.8052], ["O", 0.3292, 0.1817, 0.5937], ["O", 0.7748, 0.1937, 0.8199], ["Sr", 0.4859, 0.0028, 0.8104], ["Sr", 0.478, 0.7134, 0.6244], ["O", 0.7024, 0.7695, 0.8824], ["O", 0.0391, 0.1356, 0.7144], ["O", 0.1733, 0.8301, 0.9663], ["Sr", 0.967, 0.5901, 0.687], ["O", 0.0581, 0.4205, 0.6898], ["O", 0.8506, 0.9276, 0.8277], ["O", 0.7618, 0.1746, 0.713], ["Sr", 0.9234, 0.0137, 0.8753], ["O", 0.2399, 0.8426, 0.908], ["O", 0.7423, 0.4986, 0.7121], ["Sc", 0.6447, 0.0678, 0.7464], ["O", 0.2134, 0.5828, 0.8478], ["O", 0.0155, 0.0756, 0.7787], ["O", 0.1322, 0.8088, 0.6602], ["O", 0.6793, 0.3446, 0.5941], ["Sr", 0.5423, 0.3516, 0.7447], ["Sc", 0.7778, 0.3288, 0.79], ["Sr", 0.0408, 0.3279, 0.6447], ["O", 0.3625, 0.1912, 0.9659], ["O", 0.5169, 0.5102, 0.9661], ["Sr", 0.6877, 0.9593, 0.685], ["O", 0.7775, 0.8253, 0.7339], ["Sc", 0.9812, 0.2915, 0.7222], ["Sr", 0.7646, 0.791, 0.9362], ["O", 0.1158, 0.8308, 0.7969], ["O", 0.6156, 0.8186, 0.9668], ["O", 0.972, 0.6934, 0.8516], ["Sr", 0.0032, 0.9497, 0.675], ["Sr", 0.1778, 0.065, 0.8155], ["O", 0.2918, 0.5338, 0.9211], ["Sr", 0.1875, 0.026, 0.934], ["Sr", 0.0105, 0.3214, 0.9355], ["Sr", 0.1152, 0.3932, 0.7858], ["O", 0.6724, 0.4492, 0.7885], ["O", 0.493, 0.0031, 0.9663], ["Sr", 0.2247, 0.3978, 0.8754], ["Sr", 0.805, 0.3005, 0.8677], ["O", 0.2819, 0.8856, 0.8467], ["O", 0.648, 0.5391, 0.8482], ["Sc", 0.8341, 0.0617, 0.797], ["O", 0.853, 0.0783, 0.6501], ["O", 0.9871, 0.9915, 0.964], ["O", 0.1655, 0.8629, 0.5932], ["O", 0.1608, 0.3208, 0.5957], ["Sc", 0.5198, 0.4233, 0.8164], ["O", 0.0223, 0.5066, 0.9661], ["O", 0.9711, 0.5189, 0.7987], ["O", 0.4912, 0.5058, 0.5962], ["O", 0.9582, 0.8168, 0.9029], ["O", 0.8613, 0.6788, 0.5943], ["Sr", 0.3131, 0.2976, 0.6858], ["O", 0.8715, 0.2358, 0.7657], ["Sc", 0.6658, 0.759, 0.841], ["Sr", 0.3277, 0.0222, 0.6295], ["O", 0.4451, 0.2132, 0.8244], ["Sc", 0.135, 0.6935, 0.8247], ["Sc", 0.3534, 0.4076, 0.9401], ["O", 0.3095, 0.3996, 0.8202], ["Sr", 0.8544, 0.6865, 0.8032], ["O", 0.2939, 0.6863, 0.7931], ["Sc", 0.6927, 0.6524, 0.7074], ["Sr", 0.609, 0.2155, 0.9378], ["Sr", 0.6402, 0.2734, 0.6818], ["Sc", 0.9889, 0.9744, 0.7413], ["O", 0.7906, 0.4767, 0.9018], ["O", 0.4691, 0.8697, 0.7276], ["O", 0.6837, 0.8411, 0.5947], ["Sr", 0.4275, 0.202, 0.8729], ["O", 0.1828, 0.3316, 0.9668], ["Sr", 0.6889, 0.1655, 0.6241], ["O", 0.4761, 0.3076, 0.6473], ["O", 0.582, 0.1735, 0.769], ["Sr", 0.3505, 0.7654, 0.9458], ["Sr", 0.9321, 0.012, 0.6121], ["Sc", 0.3731, 0.621, 0.8216], ["Sr", 0.1427, 0.712, 0.7581], ["O", 0.6503, 0.9504, 0.779], ["O", 0.8622, 0.4462, 0.6469], ["Sr", 0.9934, 0.6496, 0.9325], ["O", 0.5834, 0.1208, 0.8924], ["O", 0.4832, 0.5411, 0.7197], ["Sr", 0.0604, 0.651, 0.6185], ["O", 0.8325, 0.6584, 0.9659], ["O", 0.5141, 0.008, 0.6624], ["O", 0.977, 0.2523, 0.8883], ["O", 0.1643, 0.1517, 0.6451], ["Sc", 0.8002, 0.6327, 0.8784], ["Sr", 0.6887, 0.5199, 0.6281], ["Sr", 0.3261, 0.9466, 0.6992], ["O", 0.3366, 0.281, 0.9102], ["O", 0.1476, 0.4861, 0.7413], ["O", 0.4259, 0.1889, 0.709], ["Sc", 0.1314, 0.861, 0.8751]]}, "structure_after_r2scan": {"lattice_angstrom": [[9.228, 5.328, 0.0], [-9.228, 5.328, 0.0], [0.0, 0.0, 48.931]], "sites_fractional": [["Si", 0.9984, 0.5, 0.552], ["Si", 0.1688, 0.8426, 0.5608], ["Si", 0.0012, 0.0006, 0.5504], ["Si", 0.1681, 0.3337, 0.5628], ["Si", 0.3258, 0.6633, 0.5621], ["Si", 0.336, 0.167, 0.5609], ["Si", 0.4985, 0.4985, 0.5628], ["Si", 0.6637, 0.8291, 0.5618], ["Si", 0.4981, 0.9974, 0.5619], ["Si", 0.6662, 0.3302, 0.5616], ["Si", 0.8341, 0.6678, 0.562], ["Si", 0.835, 0.1676, 0.5606], ["C", 0.1645, 0.6704, 0.5473], ["C", 0.3351, 0.0018, 0.5471], ["C", 0.1683, 0.169, 0.5471], ["C", 0.332, 0.4992, 0.5487], ["C", 0.4968, 0.8296, 0.5485], ["C", 0.501, 0.3344, 0.5481], ["C", 0.6663, 0.6644, 0.5486], ["C", 0.8317, 0.9987, 0.547], ["C", 0.6671, 0.1645, 0.5479], ["C", 0.8314, 0.5003, 0.5472], ["C", 0.9989, 0.8322, 0.5465], ["C", 0.0024, 0.3339, 0.5475], ["Si", 0.1676, 0.6683, 0.5082], ["Si", 0.3345, 0.0008, 0.5091], ["Si", 0.1687, 0.1685, 0.5081], ["Si", 0.3338, 0.5001, 0.5099], ["Si", 0.4992, 0.8318, 0.5098], ["Si", 0.5004, 0.3333, 0.5096], ["Si", 0.6656, 0.6655, 0.5098], ["Si", 0.8311, 0.999, 0.508], ["Si", 0.6658, 0.1659, 0.5095], ["Si", 0.8315, 0.4997, 0.5083], ["Si", 0.9995, 0.8322, 0.5078], ["Si", 0.0007, 0.3332, 0.5082], ["C", 0.1667, 0.5, 0.4958], ["C", 0.3333, 0.8333, 0.4958], ["C", 0.1667, 1.0, 0.4958], ["C", 0.3333, 0.3333, 0.4958], ["C", 0.5, 0.6667, 0.4958], ["C", 0.5, 0.1667, 0.4958], ["C", 0.6667, 0.5, 0.4958], ["C", 0.8333, 0.8333, 0.4958], ["C", 0.6667, 1.0, 0.4958], ["C", 0.8333, 0.3333, 0.4958], ["C", 0.0, 0.6667, 0.4958], ["C", 0.0, 0.1667, 0.4958], ["Si", 0.1667, 0.5, 0.4571], ["Si", 0.3333, 0.8333, 0.4571], ["Si", 0.1667, 1.0, 0.4571], ["Si", 0.3333, 0.3333, 0.4571], ["Si", 0.5, 0.6667, 0.4571], ["Si", 0.5, 0.1667, 0.4571], ["Si", 0.6667, 0.5, 0.4571], ["Si", 0.8333, 0.8333, 0.4571], ["Si", 0.6667, 1.0, 0.4571], ["Si", 0.8333, 0.3333, 0.4571], ["Si", 0.0, 0.6667, 0.4571], ["Si", 0.0, 0.1667, 0.4571], ["C", 0.1667, 0.6667, 0.4443], ["C", 0.3333, 0.0, 0.4443], ["C", 0.1667, 0.1667, 0.4443], ["C", 0.3333, 0.5, 0.4443], ["C", 0.5, 0.8333, 0.4443], ["C", 0.5, 0.3333, 0.4443], ["C", 0.6667, 0.6667, 0.4443], ["C", 0.8333, 0.0, 0.4443], ["C", 0.6667, 0.1667, 0.4443], ["C", 0.8333, 0.5, 0.4443], ["C", 0.0, 0.8333, 0.4443], ["C", 0.0, 0.3333, 0.4443], ["Si", 0.1667, 0.6667, 0.4057], ["Si", 0.3333, 0.0, 0.4057], ["Si", 0.1667, 0.1667, 0.4057], ["Si", 0.3333, 0.5, 0.4057], ["Si", 0.5, 0.8333, 0.4057], ["Si", 0.5, 0.3333, 0.4057], ["Si", 0.6667, 0.6667, 0.4057], ["Si", 0.8333, 0.0, 0.4057], ["Si", 0.6667, 0.1667, 0.4057], ["Si", 0.8333, 0.5, 0.4057], ["Si", 0.0, 0.8333, 0.4057], ["Si", 0.0, 0.3333, 0.4057], ["C", 1.0, 0.5, 0.3929], ["C", 0.1667, 0.8333, 0.3929], ["C", 0.0, 0.0, 0.3929], ["C", 0.1667, 0.3333, 0.3929], ["C", 0.3333, 0.6667, 0.3929], ["C", 0.3333, 0.1667, 0.3929], ["C", 0.5, 0.5, 0.3929], ["C", 0.6667, 0.8333, 0.3929], ["C", 0.5, 1.0, 0.3929], ["C", 0.6667, 0.3333, 0.3929], ["C", 0.8333, 0.6667, 0.3929], ["C", 0.8333, 0.1667, 0.3929], ["Si", 1.0, 0.5, 0.3542], ["Si", 0.1667, 0.8333, 0.3542], ["Si", 0.0, 0.0, 0.3542], ["Si", 0.1667, 0.3333, 0.3542], ["Si", 0.3333, 0.6667, 0.3542], ["Si", 0.3333, 0.1667, 0.3542], ["Si", 0.5, 0.5, 0.3542], ["Si", 0.6667, 0.8333, 0.3542], ["Si", 0.5, 1.0, 0.3542], ["Si", 0.6667, 0.3333, 0.3542], ["Si", 0.8333, 0.6667, 0.3542], ["Si", 0.8333, 0.1667, 0.3542], ["C", 0.1667, 0.6667, 0.3413], ["C", 0.3333, 0.0, 0.3413], ["C", 0.1667, 0.1667, 0.3413], ["C", 0.3333, 0.5, 0.3413], ["C", 0.5, 0.8333, 0.3413], ["C", 0.5, 0.3333, 0.3413], ["C", 0.6667, 0.6667, 0.3413], ["C", 0.8333, 0.0, 0.3413], ["C", 0.6667, 0.1667, 0.3413], ["C", 0.8333, 0.5, 0.3413], ["C", 0.0, 0.8333, 0.3413], ["C", 0.0, 0.3333, 0.3413], ["H", 0.1667, 0.6667, 0.3195], ["H", 0.3333, 0.0, 0.3195], ["H", 0.1667, 0.1667, 0.3195], ["H", 0.3333, 0.5, 0.3195], ["H", 0.5, 0.8333, 0.3195], ["H", 0.5, 0.3333, 0.3195], ["H", 0.6667, 0.6667, 0.3195], ["H", 0.8333, 0.0, 0.3195], ["H", 0.6667, 0.1667, 0.3195], ["H", 0.8333, 0.5, 0.3195], ["H", 0.0, 0.8333, 0.3195], ["H", 0.0, 0.3333, 0.3195], ["Si", 0.0076, 0.4962, 0.9988], ["Si", 0.1659, 0.8346, 0.9993], ["Si", 0.997, 0.9985, 0.997], ["Si", 0.1662, 0.3275, 0.9994], ["Si", 0.3334, 0.6651, 0.0095], ["Si", 0.3339, 0.1677, 0.9985], ["Si", 0.5084, 0.5055, 0.9987], ["Si", 0.6611, 0.8324, 0.9978], ["Si", 0.4933, 0.9997, 0.9988], ["Si", 0.6677, 0.334, 0.0074], ["Si", 0.8346, 0.6678, 0.9987], ["Si", 0.8297, 0.1679, 0.9975], ["C", 0.1661, 0.6663, 0.0135], ["C", 0.3314, 0.0011, 0.0127], ["C", 0.1662, 0.1639, 0.0124], ["C", 0.3356, 0.4977, 0.0124], ["C", 0.4986, 0.8353, 0.0133], ["C", 0.501, 0.336, 0.0128], ["C", 0.669, 0.6696, 0.0123], ["C", 0.8296, 0.0002, 0.0107], ["C", 0.6632, 0.1642, 0.0128], ["C", 0.8384, 0.5003, 0.0119], ["C", 0.9992, 0.833, 0.0121], ["C", 0.0002, 0.3296, 0.0124], ["Si", 0.1658, 0.6668, 0.0523], ["Si", 0.3321, 0.0004, 0.0509], ["Si", 0.1652, 0.1645, 0.0506], ["Si", 0.3338, 0.4988, 0.052], ["Si", 0.5004, 0.8347, 0.0521], ["Si", 0.4997, 0.3337, 0.0519], ["Si", 0.6679, 0.6681, 0.0507], ["Si", 0.8336, 0.0001, 0.0499], ["Si", 0.6658, 0.1656, 0.0518], ["Si", 0.8348, 0.5003, 0.0516], ["Si", 0.9998, 0.8345, 0.0505], ["Si", 0.9996, 0.3313, 0.0508], ["C", 0.1667, 0.5, 0.0642], ["C", 0.3333, 0.8333, 0.0642], ["C", 0.1667, 1.0, 0.0642], ["C", 0.3333, 0.3333, 0.0642], ["C", 0.5, 0.6667, 0.0642], ["C", 0.5, 0.1667, 0.0642], ["C", 0.6667, 0.5, 0.0642], ["C", 0.8333, 0.8333, 0.0642], ["C", 0.6667, 1.0, 0.0642], ["C", 0.8333, 0.3333, 0.0642], ["C", 0.0, 0.6667, 0.0642], ["C", 0.0, 0.1667, 0.0642], ["Si", 0.1667, 0.5, 0.1029], ["Si", 0.3333, 0.8333, 0.1029], ["Si", 0.1667, 1.0, 0.1029], ["Si", 0.3333, 0.3333, 0.1029], ["Si", 0.5, 0.6667, 0.1029], ["Si", 0.5, 0.1667, 0.1029], ["Si", 0.6667, 0.5, 0.1029], ["Si", 0.8333, 0.8333, 0.1029], ["Si", 0.6667, 1.0, 0.1029], ["Si", 0.8333, 0.3333, 0.1029], ["Si", 0.0, 0.6667, 0.1029], ["Si", 0.0, 0.1667, 0.1029], ["C", 0.1667, 0.6667, 0.1158], ["C", 0.3333, 0.0, 0.1158], ["C", 0.1667, 0.1667, 0.1158], ["C", 0.3333, 0.5, 0.1158], ["C", 0.5, 0.8333, 0.1158], ["C", 0.5, 0.3333, 0.1158], ["C", 0.6667, 0.6667, 0.1158], ["C", 0.8333, 0.0, 0.1158], ["C", 0.6667, 0.1667, 0.1158], ["C", 0.8333, 0.5, 0.1158], ["C", 0.0, 0.8333, 0.1158], ["C", 0.0, 0.3333, 0.1158], ["Si", 0.1667, 0.6667, 0.1544], ["Si", 0.3333, 0.0, 0.1544], ["Si", 0.1667, 0.1667, 0.1544], ["Si", 0.3333, 0.5, 0.1544], ["Si", 0.5, 0.8333, 0.1544], ["Si", 0.5, 0.3333, 0.1544], ["Si", 0.6667, 0.6667, 0.1544], ["Si", 0.8333, 0.0, 0.1544], ["Si", 0.6667, 0.1667, 0.1544], ["Si", 0.8333, 0.5, 0.1544], ["Si", 0.0, 0.8333, 0.1544], ["Si", 0.0, 0.3333, 0.1544], ["C", 1.0, 0.5, 0.1671], ["C", 0.1667, 0.8333, 0.1671], ["C", 0.0, 0.0, 0.1671], ["C", 0.1667, 0.3333, 0.1671], ["C", 0.3333, 0.6667, 0.1671], ["C", 0.3333, 0.1667, 0.1671], ["C", 0.5, 0.5, 0.1671], ["C", 0.6667, 0.8333, 0.1671], ["C", 0.5, 1.0, 0.1671], ["C", 0.6667, 0.3333, 0.1671], ["C", 0.8333, 0.6667, 0.1671], ["C", 0.8333, 0.1667, 0.1671], ["Si", 1.0, 0.5, 0.2058], ["Si", 0.1667, 0.8333, 0.2058], ["Si", 0.0, 0.0, 0.2058], ["Si", 0.1667, 0.3333, 0.2058], ["Si", 0.3333, 0.6667, 0.2058], ["Si", 0.3333, 0.1667, 0.2058], ["Si", 0.5, 0.5, 0.2058], ["Si", 0.6667, 0.8333, 0.2058], ["Si", 0.5, 1.0, 0.2058], ["Si", 0.6667, 0.3333, 0.2058], ["Si", 0.8333, 0.6667, 0.2058], ["Si", 0.8333, 0.1667, 0.2058], ["C", 0.1667, 0.6667, 0.2187], ["C", 0.3333, 0.0, 0.2187], ["C", 0.1667, 0.1667, 0.2187], ["C", 0.3333, 0.5, 0.2187], ["C", 0.5, 0.8333, 0.2187], ["C", 0.5, 0.3333, 0.2187], ["C", 0.6667, 0.6667, 0.2187], ["C", 0.8333, 0.0, 0.2187], ["C", 0.6667, 0.1667, 0.2187], ["C", 0.8333, 0.5, 0.2187], ["C", 0.0, 0.8333, 0.2187], ["C", 0.0, 0.3333, 0.2187], ["H", 0.1667, 0.6667, 0.2406], ["H", 0.3333, 0.0, 0.2406], ["H", 0.1667, 0.1667, 0.2406], ["H", 0.3333, 0.5, 0.2406], ["H", 0.5, 0.8333, 0.2406], ["H", 0.5, 0.3333, 0.2406], ["H", 0.6667, 0.6667, 0.2406], ["H", 0.8333, 0.0, 0.2406], ["H", 0.6667, 0.1667, 0.2406], ["H", 0.8333, 0.5, 0.2406], ["H", 0.0, 0.8333, 0.2406], ["H", 0.0, 0.3333, 0.2406], ["O", 0.2914, 0.6529, 0.5944], ["Sr", 0.5174, 0.6726, 0.7594], ["O", 0.8597, 0.1661, 0.5928], ["Sr", 0.2988, 0.5555, 0.7021], ["O", 0.0758, 0.8199, 0.7265], ["Sc", 0.3256, 0.3121, 0.6226], ["O", 0.513, 0.7687, 0.8387], ["O", 0.3179, 0.4628, 0.6515], ["O", 0.8133, 0.1877, 0.9653], ["O", 0.1419, 0.0118, 0.8685], ["O", 0.4926, 0.9951, 0.5946], ["O", 0.7374, 0.7093, 0.6706], ["Sr", 0.4062, 0.775, 0.8798], ["O", 0.5593, 0.5892, 0.8053], ["O", 0.3265, 0.1708, 0.5934], ["O", 0.767, 0.1424, 0.82], ["Sr", 0.4791, 0.9544, 0.8111], ["Sr", 0.4755, 0.6942, 0.6248], ["O", 0.6786, 0.7086, 0.8819], ["O", 0.0336, 0.0962, 0.7146], ["O", 0.1705, 0.8215, 0.9666], ["Sr", 0.9647, 0.566, 0.6873], ["O", 0.0477, 0.3884, 0.691], ["O", 0.8442, 0.8797, 0.8285], ["O", 0.7542, 0.1349, 0.7128], ["Sr", 0.9026, 0.9651, 0.8773], ["O", 0.2281, 0.81, 0.9089], ["O", 0.7377, 0.4648, 0.7117], ["Sc", 0.6428, 0.0222, 0.7466], ["O", 0.2185, 0.5454, 0.8501], ["O", 0.0096, 0.0302, 0.7791], ["O", 0.1251, 0.7893, 0.6599], ["O", 0.6831, 0.338, 0.5939], ["Sr", 0.54, 0.3106, 0.7446], ["Sc", 0.7682, 0.2763, 0.7902], ["Sr", 0.0362, 0.3053, 0.6453], ["O", 0.3518, 0.1875, 0.9658], ["O", 0.5147, 0.505, 0.9656], ["Sr", 0.6753, 0.9233, 0.6841], ["O", 0.7723, 0.7884, 0.7332], ["Sc", 0.9734, 0.2507, 0.7224], ["Sr", 0.7017, 0.7123, 0.9341], ["O", 0.1041, 0.7775, 0.7987], ["O", 0.6227, 0.8177, 0.9659], ["O", 0.964, 0.6375, 0.8534], ["Sr", 0.9952, 0.927, 0.6739], ["Sr", 0.1614, 0.0113, 0.8166], ["O", 0.313, 0.5184, 0.9197], ["Sr", 0.1786, 0.0052, 0.9344], ["Sr", 0.0096, 0.3088, 0.9346], ["Sr", 0.1047, 0.3392, 0.7864], ["O", 0.6619, 0.3957, 0.7891], ["O", 0.4877, 0.9939, 0.9662], ["Sr", 0.2235, 0.3455, 0.8749], ["Sr", 0.7994, 0.2536, 0.867], ["O", 0.2686, 0.8405, 0.8483], ["O", 0.6516, 0.493, 0.847], ["Sc", 0.826, 0.0107, 0.7976], ["O", 0.847, 0.05, 0.6498], ["O", 0.9962, 0.9964, 0.9643], ["O", 0.1601, 0.8523, 0.5931], ["O", 0.1633, 0.317, 0.5955], ["Sc", 0.5101, 0.3711, 0.8173], ["O", 0.0369, 0.5037, 0.9665], ["O", 0.9618, 0.4657, 0.8], ["O", 0.4915, 0.497, 0.5964], ["O", 0.935, 0.7698, 0.9021], ["O", 0.8558, 0.6737, 0.5946], ["Sr", 0.315, 0.2711, 0.6855], ["O", 0.8619, 0.1858, 0.7655], ["Sc", 0.6576, 0.71, 0.8406], ["Sr", 0.3246, 0.0074, 0.6293], ["O", 0.4343, 0.1614, 0.8254], ["Sc", 0.1291, 0.6452, 0.8264], ["Sc", 0.3503, 0.3758, 0.9405], ["O", 0.3005, 0.3507, 0.8213], ["Sr", 0.8439, 0.6267, 0.8055], ["O", 0.2831, 0.6379, 0.7942], ["Sc", 0.6862, 0.6171, 0.7071], ["Sr", 0.6186, 0.1889, 0.9345], ["Sr", 0.639, 0.2415, 0.682], ["Sc", 0.9834, 0.9319, 0.7413], ["O", 0.7854, 0.4305, 0.9044], ["O", 0.4682, 0.8276, 0.7261], ["O", 0.678, 0.8367, 0.5944], ["Sr", 0.4067, 0.127, 0.8734], ["O", 0.1821, 0.3296, 0.9666], ["Sr", 0.6861, 0.1501, 0.6233], ["O", 0.4742, 0.2876, 0.6467], ["O", 0.5743, 0.1248, 0.7686], ["Sr", 0.345, 0.7506, 0.9468], ["Sr", 0.9288, 0.9951, 0.6111], ["Sc", 0.3667, 0.5722, 0.8216], ["Sr", 0.1284, 0.6605, 0.7598], ["O", 0.6429, 0.9014, 0.7793], ["O", 0.8621, 0.4247, 0.6467], ["Sr", 0.9852, 0.6327, 0.9343], ["O", 0.5826, 0.0685, 0.8917], ["O", 0.478, 0.501, 0.7192], ["Sr", 0.0573, 0.639, 0.6185], ["O", 0.8302, 0.6531, 0.9661], ["O", 0.5086, 0.9812, 0.6613], ["O", 0.9749, 0.2129, 0.8888], ["O", 0.1607, 0.1337, 0.6442], ["Sc", 0.7891, 0.5809, 0.879], ["Sr", 0.6877, 0.503, 0.6289], ["Sr", 0.3208, 0.9119, 0.6995], ["O", 0.3378, 0.249, 0.9099], ["O", 0.1425, 0.4385, 0.7426], ["O", 0.4217, 0.155, 0.7079], ["Sc", 0.1138, 0.8151, 0.876]]}, "definitions": "The barrier for holes is the channel's valence edge less the insulator's, and that for electrons is the insulator's conduction edge less the channel's. By our own rule, the glass's valence edge passes over one filled level for every 20 anions, which in oxides usually puts it 0.2 to 0.7 eV under the highest, and with nitrogen can put it further. Its conduction edge passes over up to as many empty levels that are spread over fewer than ten atoms.", "run_times": ["r²SCAN and HSE06 on the channel's crystal (8 atoms): 8 s on 16 vCPUs (Intel Xeon).", "melt, quench and vibrations of the glass with PET-MAD, 6 runs (101 atoms): 1,729 to 1,789 s each on 4 vCPUs (AMD EPYC).", "r²SCAN relaxation of the glass in the DFT code, 6 runs (101 atoms): 144 to 519 s each on 16 vCPUs (AMD EPYC, Intel Xeon).", "levels of the glass in the DFT code, once with HSE06 and twice with dielectric-dependent PBE0, 6 runs (101 atoms): 299 to 810 s each on 16 vCPUs (AMD EPYC, Intel Xeon).", "melt and quench of the insulator on the channel with PET-MAD, 10 runs (279 atoms): 1,372 to 1,769 s each on 16 vCPUs (AMD EPYC).", "r²SCAN relaxation of the stack in the DFT code, 10 runs (375 atoms): 233 to 799 s each on 16 vCPUs (Intel Xeon)."]}